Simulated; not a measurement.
{"formula": "ZrNiAs", "space_group": "P-6m2", "property": "optical response and colour of a metal", "method": {"name": "r²SCAN", "program": "dft", "known_error": "In our tests on 21 metals, its reflectance near 633 nm missed the measured one by 4 percentage points in the median, but by 19 to 28 in copper, TiN and AuAl₂, and in an earlier test by 38 in VN."}, "notes": ["The spectrum is that of independent particles, without local fields or spin–orbit coupling. The free electrons' damping isn't calculated, but taken as 0.1 eV. The transitions between bands are smeared by 0.1 eV, and their lifetimes, which would smooth peaks and dips, are left out.", "A reflectance is a flat surface's at normal incidence, and the colour is that of its mirror reflection in daylight. They and ε are means over polarisations. The film is free-standing and has that mean ε, and the sunlight is AM1.5G. The sphere is far smaller than the wavelength, and a value for a range is a mean over photon energy. The dip is the lowest clear local minimum from 390 to 750 nm, and its place is only rough.", "The lowest plasmon is taken as the first energy at which ε₁ rises through zero with an ε₂ under 2, or under 5 if that zero is sharp. The strongest peak of energy loss can lie far higher. Over 8 eV ε₁ often grazes zero, so the plasmon can be many eV wide, and another zero could have counted. Its energy hasn't been tested against measurement."], "structure": {"cell": {"a": 3.892, "c": 3.652}, "sites": [["Zr", "1a", 0, 0, 0], ["Ni", "1d", "1/3", "2/3", 0.5], ["As", "1f", "2/3", "1/3", 0.5]], "relaxed_in": "r²SCAN", "starting_structure": "a calculated one from the Alexandria database"}, "values": {"unscreened_plasma_energy_of_free_electrons_eV": 4.19, "least_unscreened_plasma_energy_over_polarisations_eV": 4.02, "polarisation_of_plasmon_and_onset": "along c", "lowest_plasmon_eV": 17.45, "interband_onset_eV": null, "reflectance_percent": {"450 nm": 42, "550 nm": 45, "633 nm": 45, "650 nm": 45}, "permittivity_at_633_nm": {"ε1": 6.9, "ε2": 16}, "dip_in_reflectance": {"wavelength_nm": 400, "reflectance_percent": 41}, "interband_ε2": {"0.5 eV": 5.9, "0.75 eV": 7.5, "1 eV": 13, "1.25 eV": 19, "1.5 eV": 22, "2 eV": 16, "3 eV": 12, "5 eV": 10}, "colour_CIELAB": {"L*": 73, "a*": -1, "b*": 2, "C*": 2}, "sunlight_absorbed_by_an_opaque_piece_percent": 52, "daylight_through_a_10_nm_film_percent": 28, "width_of_hyperbolic_range_eV": 0.0, "absorption_of_a_small_sphere_in_water_um2_per_um3": {"400 to 700 nm": 13, "700 to 1350 nm": 5.3}, "mean_interband_ε2_from_800_to_2500_nm": 14}, "ground_state": {"method": "r²SCAN", "program": "dft", "energy_above_hull_meV_per_atom": 0, "magnetic_order": "none"}, "notes_on_the_results": {"notes": ["The free electrons' plasma energy is 4.19 eV (4.0 across c and 4.5 along c). The plasmon is given for light polarised along c, where the crystal conducts best. That polarisation's ε₁ first rises through zero at 0.85 eV, but with an ε₂ of 11 that is too damped to count as a plasmon. The lowest zero that is sharp, or has little loss, is the plasmon at 17.45 eV.", "Up to 8 eV, the mean ε₂ of the transitions between bands has local peaks of 23 at 1.4 eV, 16 at 3.5 eV, 9.9 at 6.0 eV and 11 at 7.1 eV. For light polarised along c, the ε₂ of the transitions between bands is already over 1 at 0.3 eV, the lowest energy that is looked at, so no onset is given. A clear window, in which it stays under 1 just above the plasmon, is looked for only where the plasmon lies under 5 eV.", "At 633 nm, depending on the polarisation, it reflects 46% across c and 43% along c, a contrast of 3 points.", "The absorption of a small sphere of it in water has no strong, clear peak between 0.5 and 5 eV, but rises to 44 μm² per μm³ by 5 eV. The sphere's plasmon needs ε₁ near −3.5 and a small ε₂.", "From 4.40 eV to 5.82 eV, ε₁ is negative for one polarisation and positive for another, and that is the widest of several such stretches. But to count as hyperbolic it has to be larger in size than ε₂ in both, and no such range is 0.05 eV wide. Within that stretch it comes nearest at 5.24 eV, where ε is −4.0 + 8.6i across c and 4.2 + 8.9i along c."]}, "run_times": {"this_property": ["r²SCAN single point with independent-particle optics (3 atoms, 1,452 k-points, 49 bands, k·p interpolation between the k-points): 49 s on 4 vCPUs (Intel Xeon)."]}}